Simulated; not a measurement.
{"formula": "Ba2CaPt9", "space_group": "R-3m", "property": "electric field gradients and quadrupole couplings", "method": {"name": "r²SCAN", "program": "dft", "known_error": "These runs use's own PAW data, which differ from the ground state's."}, "notes": ["The gradients are for atoms at rest. Vzz is the tensor's principal value of largest size. A coupling is the size of eQVzz/h, for the isotope's tabulated quadrupole moment Q (Stone, IAEA, INDC(NDS)-0833, 2021). A site's number counts its element's sites in the structure's order.", "Spin–orbit coupling is left out, which can move the gradients at and beside Pt. In our tests it moved some heavy elements' by next to nothing, and Bi's in Bi₂Se₃ by over half."], "caution": "Some of these results are doubtful; see the notes after them.", "structure": {"cell": {"a": 5.499, "c": 27.158}, "sites": [["Ba", "6c", 0, 0, 0.1406], ["Ca", "3a", 0, 0, 0], ["Pt", "3b", 0, 0, 0.5], ["Pt", "6c", 0, 0, 0.3321], ["Pt", "18h", 0.1662, 0.8338, 0.2533]], "relaxed_in": "r²SCAN", "starting_structure": "a calculated one from the Alexandria database"}, "values": {"sites": {"Ba": {"Vzz_1e21_V_per_m2": -1.87, "asymmetry": 0.0, "isotope": "137Ba", "quadrupole_coupling_size_MHz": 10.7, "highest_NQR_line_MHz": 5.35}, "Ca": {"Vzz_1e21_V_per_m2": 3.59, "asymmetry": 0.0, "isotope": "43Ca", "quadrupole_coupling_size_MHz": 3.54, "highest_NQR_line_MHz": 0.759}, "Pt1": {"Vzz_1e21_V_per_m2": -29.3, "asymmetry": 0.0, "Vzz_axis": "along c"}, "Pt2": {"Vzz_1e21_V_per_m2": -9.05, "asymmetry": 0.0, "Vzz_axis": "along c"}, "Pt3": {"Vzz_1e21_V_per_m2": -18.8, "asymmetry": 0.41, "Vzz_axis": "at 41° to its shortest bond (to Pt)"}}}, "ground_state": {"method": "r²SCAN", "program": "dft", "energy_above_hull_meV_per_atom": 61, "magnetic_order": "none"}, "notes_on_the_results": {"notes": ["At Pt3, a coarser mesh of k-points changes the gradient by 5%.", "By Löwdin's projections in the DFT code, Pt1's d orbitals hold 9.03 electrons, and dxy + dx²−y² − (dxz + dyz)/2 − dz² is +0.18, with z along the axis of Vzz; Pt2's d orbitals hold 9.03 electrons, and dxy + dx²−y² − (dxz + dyz)/2 − dz² is +0.29, with z along the axis of Vzz; Pt3's d orbitals hold 8.99 electrons, and dxy + dx²−y² − (dxz + dyz)/2 − dz² is +0.20, with z along the axis of Vzz. These counts move charge from anions to cations, so they compare only between sites with like neighbours, and to about 0.03 electron. A positive imbalance makes Vzz more positive, but uneven p orbitals, which aren't counted, often outweigh it.", "The gradient at Pt1, Pt2 and Pt3 is what is left of large parts that cancel.", "At Ba and Ca, a coarser mesh of k-points may change the gradient by up to a quarter, or by 0.04 × 10²¹ V/m² where it is small.", "We haven't compared a gradient at Pt1, Pt2 and Pt3 with measurement, so the known error doesn't cover it."]}, "run_times": {"this_property": ["r²SCAN single point with electric field gradients (12 atoms, 864 k-points): 2.4 min on 4 vCPUs (Intel Xeon).", "r²SCAN single point with electric field gradients on a coarser k-mesh as a check (12 atoms, 400 k-points): 71 s on 4 vCPUs (Intel Xeon).", "r²SCAN single point (12 atoms, 392 k-points): 59 s on 4 vCPUs (Intel Xeon).", "Together these used 18 vCPU-minutes."]}}